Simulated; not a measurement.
{"material": "amorphous SiO₂/largely crystalline HfO₂ with an oxide layer of Mg", "family": "dipole layers between amorphous silica and largely crystalline hafnia", "design": {"dopant": "Mg", "codopant": null, "share": 50}, "added_cations_1e14_per_cm2": {"Mg": 7.26}, "method": "Learned potentials made this structure. NEP89 quenched the two films, and PET-MAD relaxed them, and then, with every mass set to 25 u, melted the middle of the stack at 5000 K, held it at 3200 K for 4.5 ps, cooled it to 1400 K in 9 ps and then to 100 K, and relaxed it. r²SCAN at 500 eV (PAW, Γ point, dipole correction) then relaxed it for up to 12 steps, towards 0.12 eV/Å. Atoms tagged 0 stayed where the potentials put them, and those tagged 2 moved as one body. A threshold shift is the vacuum step of a blank, which is the same stack with a layer of HfO₂, less this stack's.", "check_against_measurements": "This method missed its check: for six elements, differences between mean shifts were 0.32 V off, where 0.25 was allowed and predicting no change gives 0.44. That supports a large change's direction, and not its size. The other quantities are unchecked.", "limits": "There is no silicon channel, gate metal or fixed charge, and the layer was put at the interface by hand. The potentials have no explicit long-range electrostatics. PET-MAD's energies favour large dipoles more than r²SCAN's do, so it probably exaggerates differences between layers. The slab's free faces can set its gap.", "note": "This is one small glass. Its step scatters by about 0.8 V from glass to glass, so only the mean of many is a prediction. A state's shares are as the DFT code divides it among the atoms, and another division would give other shares.", "caution": "Some of these results are doubtful; see the notes after them.", "zero_of_the_shifts": "The blank only adds HfO₂ to HfO₂, which should shift nothing, yet its vacuum step lies 0.26 ± 0.05 V from that of the stack with no layer, for an unknown cause. So the zero of these shifts is unsure by about that much, and those from the blank were mostly more negative than the measured ones.", "threshold_shift_of_all_cells_V": {"mean": -0.404, "standard_error": 0.085, "cells": 128, "mean_from_the_stack_with_no_layer": -0.139}, "r2SCAN": {"vacuum_step_hafnia_less_silica_eV": -0.059, "slab_gap_eV": 4.0, "highest_filled_state_shares": {"O": 0.95, "Si": 0.0, "Hf": 0.05, "Mg": 0.0}, "lowest_empty_state_shares": {"O": 0.64, "Si": 0.15, "Hf": 0.06, "Mg": 0.15}, "threshold_shift_V": -0.957, "largest_force_left_eV_per_angstrom": 0.089, "dopants": {"Mg": {"effective_coordination_number": 4.34, "oxygen_bond_angstrom": 2.027, "share_of_its_oxygens_on_Si": 0.29, "share_of_its_oxygens_on_Hf": 0.71}}, "Si_O_Si_bridges": 45, "oxygens_on_one_Si": 6, "O_O_bonds": 0}, "structure_from_the_learned_potentials": {"cell_angstrom": [10.5, 10.5, 28.0], "elements": "O Si O O O Si Si Si Si O O Si O O O O Si O O O O O O Si O Si O O O O O Si O O O O Si O O Si O O Si O Si Si O O O Si Si Si Si O Si Si O Si O O O Si Si O O O O O O O O O O Hf O O O Hf Hf Hf O O O Hf O O O O Hf Hf Hf Hf O Hf Hf O O O O O Hf Hf O O O Hf Hf Hf O O O O O O O Hf O O O O O O O Hf O O Hf Hf Hf O O Hf O O O O Hf O O O O O O Hf O O O O O Mg O Mg O Mg Mg Mg Mg Mg Mg O", "tags": "1001110111111100000110001101011101111010101110000101000111010000011100012222111221212111111121221122212122212222111211122112121221112211221122121111111111111111", "positions_angstrom": [[5.819, 10.322, 12.282], [4.524, 10.298, 5.83], [1.972, 4.996, 6.376], [3.132, 0.152, 9.472], [2.155, 6.188, 10.476], [5.125, 1.172, 12.764], [3.104, 3.962, 6.946], [0.862, 5.854, 11.426], [6.211, 9.223, 11.187], [0.934, 8.768, 10.198], [1.264, 6.078, 12.99], [0.928, 9.425, 11.7], [3.38, 4.051, 10.91], [7.382, 3.398, 10.722], [4.598, 0.019, 7.468], [3.506, 0.895, 5.167], [0.924, 6.164, 6.842], [7.426, 4.479, 6.223], [9.435, 8.549, 8.54], [0.697, 4.23, 11.373], [7.819, 9.327, 11.157], [1.912, 10.171, 6.772], [0.801, 6.593, 8.411], [9.848, 1.529, 6.174], [0.739, 8.462, 12.942], [1.649, 7.456, 13.846], [3.828, 8.836, 5.606], [8.141, 1.365, 12.082], [4.62, 3.964, 6.279], [1.739, 1.975, 10.771], [4.653, 6.198, 10.052], [0.039, 7.645, 9.417], [3.237, 8.404, 8.125], [6.049, 2.568, 12.85], [5.392, 5.526, 12.578], [2.641, 3.184, 13.06], [2.869, 0.825, 10.874], [7.57, 10.186, 7.424], [8.544, 3.783, 13.236], [2.565, 8.672, 6.65], [10.216, 10.468, 11.775], [9.697, 3.078, 6.581], [7.659, 2.899, 12.277], [5.883, 7.779, 11.839], [5.796, 6.276, 11.205], [2.15, 1.126, 6.05], [9.974, 0.565, 7.488], [9.91, 5.659, 6.458], [6.497, 2.114, 6.81], [3.349, 5.299, 9.844], [7.138, 0.727, 6.24], [8.739, 0.184, 11.203], [8.919, 4.444, 6.929], [8.658, 4.427, 8.548], [4.135, 9.626, 8.753], [7.333, 4.469, 9.504], [5.372, 9.3, 9.779], [2.022, 3.334, 11.589], [6.092, 4.233, 8.426], [2.349, 10.192, 11.895], [2.488, 2.455, 6.946], [8.942, 10.105, 8.306], [6.124, 3.7, 6.882], [1.508, 7.546, 6.168], [8.492, 1.073, 5.395], [7.113, 5.868, 10.34], [8.781, 0.511, 9.631], [10.133, 6.654, 10.694], [3.309, 4.565, 8.412], [6.03, 0.002, 5.294], [0.724, 1.404, 5.317], [4.286, 1.031, 14.104], [3.361, 2.493, 21.015], [5.111, 3.61, 21.296], [10.364, 5.02, 20.814], [5.104, 4.98, 22.765], [3.004, 6.725, 17.801], [6.828, 10.354, 18.7], [8.834, 7.808, 17.56], [6.864, 1.026, 22.406], [6.862, 10.27, 20.824], [8.996, 1.97, 15.323], [1.61, 10.23, 22.778], [5.049, 2.672, 17.504], [6.858, 7.744, 21.007], [4.98, 9.068, 19.132], [1.605, 9.14, 19.047], [0.104, 6.862, 18.039], [1.633, 7.97, 17.246], [3.397, 10.47, 18.61], [8.451, 2.426, 17.201], [10.328, 0.403, 15.437], [3.349, 5.02, 20.815], [7.209, 9.477, 15.491], [8.614, 3.608, 21.299], [8.608, 4.983, 22.766], [10.445, 1.503, 17.29], [5.158, 3.668, 19.197], [8.616, 10.231, 22.776], [5.111, 10.231, 22.779], [5.108, 8.861, 21.306], [1.813, 2.665, 17.36], [3.358, 10.269, 20.822], [8.143, 6.044, 18.038], [10.363, 2.493, 21.017], [3.354, 6.272, 22.4], [1.612, 3.611, 21.303], [10.428, 0.111, 18.779], [10.363, 10.271, 20.818], [10.357, 7.745, 21.01], [5.115, 2.173, 22.826], [1.604, 7.424, 22.83], [5.443, 6.545, 15.793], [3.354, 9.176, 16.91], [5.178, 1.071, 18.784], [3.362, 1.024, 22.406], [3.488, 3.873, 17.219], [8.133, 7.555, 15.706], [8.592, 3.697, 19.144], [1.614, 2.173, 22.833], [5.109, 7.421, 22.828], [9.67, 4.15, 16.749], [1.194, 2.817, 15.439], [6.856, 6.274, 22.395], [6.958, 0.77, 16.754], [6.854, 5.019, 20.81], [4.884, 7.569, 17.445], [8.609, 8.861, 21.302], [10.363, 1.022, 22.406], [5.513, 9.074, 14.696], [10.309, 9.434, 17.016], [10.056, 4.958, 18.552], [6.865, 2.494, 21.012], [8.604, 7.423, 22.827], [6.822, 8.75, 17.416], [1.326, 3.988, 18.882], [1.607, 8.861, 21.303], [3.357, 7.744, 21.016], [1.744, 1.179, 18.92], [6.771, 3.703, 16.932], [1.608, 4.981, 22.776], [8.612, 2.174, 22.833], [8.697, 9.063, 19.178], [10.357, 6.275, 22.4], [3.413, 1.382, 16.969], [5.416, 6.189, 18.607], [8.513, 1.053, 18.792], [4.19, 1.546, 11.471], [3.203, 7.881, 13.834], [3.669, 5.146, 18.794], [1.169, 7.406, 15.373], [2.524, 1.832, 14.473], [1.665, 0.099, 14.783], [4.485, 3.858, 12.596], [5.058, 7.242, 13.983], [6.804, 4.859, 18.9], [3.556, 9.704, 14.857], [7.147, 5.716, 16.232], [9.921, 3.582, 14.771], [8.861, 9.946, 14.547]]}, "structure_after_r2SCAN": {"cell_angstrom": [10.5, 10.5, 28.0], "elements": "O Si O O O Si Si Si Si O O Si O O O O Si O O O O O O Si O Si O O O O O Si O O O O Si O O Si O O Si O Si Si O O O Si Si Si Si O Si Si O Si O O O Si Si O O O O O O O O O O Hf O O O Hf Hf Hf O O O Hf O O O O Hf Hf Hf Hf O Hf Hf O O O O O Hf Hf O O O Hf Hf Hf O O O O O O O Hf O O O O O O O Hf O O Hf Hf Hf O O Hf O O O O Hf O O O O O O Hf O O O O O Mg O Mg O Mg Mg Mg Mg Mg Mg O", "tags": "1001110111111100000110001101011101111010101110000101000111010000011100012222111221212111111121221122212122212222111211122112121221112211221122121111111111111111", "positions_angstrom": [[5.692, 10.15, 12.338], [4.524, 10.298, 5.83], [1.972, 4.996, 6.376], [3.068, 0.071, 9.467], [2.012, 6.051, 10.501], [4.925, 0.962, 12.818], [3.104, 3.962, 6.946], [0.618, 5.633, 11.267], [6.116, 9.082, 11.22], [0.839, 8.688, 10.228], [0.858, 5.707, 12.856], [0.776, 9.259, 11.756], [3.182, 3.87, 10.86], [7.263, 3.257, 10.683], [4.598, 0.019, 7.468], [3.506, 0.895, 5.167], [0.924, 6.164, 6.842], [7.426, 4.479, 6.223], [9.435, 8.549, 8.54], [0.486, 4.022, 11.051], [7.714, 9.214, 11.109], [1.912, 10.171, 6.772], [0.801, 6.593, 8.411], [9.848, 1.529, 6.174], [0.465, 8.14, 12.819], [1.236, 7.04, 13.745], [3.828, 8.836, 5.606], [7.972, 1.226, 12.054], [4.62, 3.964, 6.279], [1.556, 1.753, 10.691], [4.538, 6.083, 10.086], [-0.026, 7.599, 9.397], [3.237, 8.404, 8.125], [5.835, 2.376, 12.839], [5.188, 5.303, 12.524], [2.306, 2.957, 12.968], [2.713, 0.651, 10.886], [7.57, 10.186, 7.424], [8.239, 3.61, 13.265], [2.565, 8.672, 6.65], [10.079, 10.329, 11.89], [9.697, 3.078, 6.581], [7.421, 2.727, 12.252], [5.788, 7.622, 11.817], [5.691, 6.119, 11.22], [2.15, 1.126, 6.05], [9.974, 0.565, 7.488], [9.91, 5.659, 6.458], [6.497, 2.114, 6.81], [3.232, 5.194, 9.883], [7.138, 0.727, 6.24], [8.636, 0.055, 11.222], [8.919, 4.444, 6.929], [8.658, 4.427, 8.548], [4.135, 9.626, 8.753], [7.316, 4.393, 9.517], [5.326, 9.249, 9.792], [1.781, 3.146, 11.464], [6.092, 4.233, 8.426], [2.206, 10.026, 11.931], [2.488, 2.455, 6.946], [8.942, 10.105, 8.306], [6.124, 3.7, 6.882], [1.508, 7.546, 6.168], [8.492, 1.073, 5.395], [7.042, 5.745, 10.397], [8.8, 0.442, 9.668], [9.961, 6.531, 10.547], [3.309, 4.565, 8.412], [6.03, 0.002, 5.294], [0.724, 1.404, 5.317], [4.012, 0.818, 14.112], [2.788, 1.7, 20.803], [4.538, 2.817, 21.084], [9.791, 4.227, 20.602], [4.531, 4.188, 22.553], [2.468, 5.972, 17.578], [6.313, 9.629, 18.516], [8.3, 7.092, 17.345], [6.29, 0.234, 22.193], [6.288, 9.477, 20.612], [8.543, 1.364, 15.09], [1.036, 9.438, 22.565], [4.521, 1.929, 17.265], [6.285, 6.951, 20.794], [4.44, 8.316, 18.936], [1.042, 8.395, 18.862], [-0.437, 6.13, 17.831], [1.108, 7.25, 17.114], [2.865, 9.748, 18.443], [7.931, 1.731, 16.998], [9.86, -0.214, 15.213], [2.776, 4.228, 20.602], [6.759, 8.844, 15.311], [8.041, 2.816, 21.087], [8.034, 4.19, 22.554], [9.919, 0.81, 17.079], [4.605, 2.898, 18.967], [8.043, 9.438, 22.564], [4.538, 9.438, 22.567], [4.535, 8.068, 21.094], [1.286, 1.948, 17.176], [2.785, 9.476, 20.61], [7.59, 5.332, 17.819], [9.79, 1.701, 20.804], [2.781, 5.479, 22.188], [1.038, 2.818, 21.09], [9.877, -0.608, 18.578], [9.789, 9.478, 20.606], [9.784, 6.952, 20.797], [4.542, 1.381, 22.613], [1.03, 6.631, 22.617], [4.967, 5.91, 15.63], [2.828, 8.463, 16.763], [4.66, 0.318, 18.555], [2.789, 0.231, 22.193], [2.973, 3.133, 16.969], [7.629, 6.898, 15.484], [8.022, 2.958, 18.919], [1.04, 1.38, 22.621], [4.536, 6.628, 22.615], [9.161, 3.464, 16.606], [0.722, 2.231, 15.266], [6.283, 5.481, 22.183], [6.497, 0.086, 16.545], [6.28, 4.227, 20.598], [4.356, 6.849, 17.31], [8.036, 8.069, 21.09], [9.79, 0.229, 22.194], [5.029, 8.618, 14.539], [9.759, 8.762, 16.808], [9.503, 4.25, 18.4], [6.292, 1.702, 20.8], [8.031, 6.63, 22.614], [6.295, 8.058, 17.209], [0.789, 3.26, 18.677], [1.034, 8.069, 21.091], [2.783, 6.951, 20.803], [1.195, 0.438, 18.724], [6.236, 2.993, 16.689], [1.034, 4.189, 22.564], [8.039, 1.381, 22.62], [8.138, 8.318, 18.969], [9.784, 5.482, 22.187], [2.881, 0.632, 16.788], [4.846, 5.454, 18.459], [7.99, 0.331, 18.596], [4.017, 1.371, 11.512], [2.788, 7.419, 13.79], [3.121, 4.386, 18.584], [0.625, 6.902, 15.203], [2.098, 1.41, 14.24], [1.255, -0.372, 14.591], [4.218, 3.629, 12.586], [4.618, 6.787, 13.93], [6.245, 4.123, 18.675], [3.122, 9.279, 14.862], [6.666, 5.011, 15.967], [9.499, 3.034, 14.706], [8.388, 9.34, 14.326]]}, "notes_on_the_results": {"known_limit": "The melt's height was fixed by an assumed volume for each oxide, mostly near its crystal's, so the added thickness largely repeats that input, and says little about which volumes suit a glass. Also, the blank's own HfO₂ opens about two Si–O–Si bridges a cell, and leaves about four more oxygens on one Si, so a gain in bridges against the blank needn't mean that a layer makes any. "}, "run_times": ["melt and quench of 2 cells with the learned potential PET-MAD, 64 runs (160 atoms): 1,959 to 4,689 s each on 4 vCPUs (AMD EPYC, Intel Xeon).", "r²SCAN relaxation, 128 runs (160 atoms): 95 to 532 s each on 16 vCPUs (AMD EPYC, Intel Xeon).", "HSE06 single point, 4 runs (160 atoms): 400 to 609 s each on 16 vCPUs (AMD EPYC, Intel Xeon)."]}